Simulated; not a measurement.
{"material": "amorphous Be₀.₉Si₀.₁O₁.₁ on GaN", "family": "amorphous insulators on GaN and silicon carbide", "design": {"channel": "GaN", "host": "Be", "guest": "Si", "share": 0.1, "nitrogen": 0}, "what": "one periodic stack of amorphous Be₀.₉Si₀.₁O₁.₁ and GaN(0001), with two interfaces", "formula": "Be66Ga120H18N120O89Si7", "method": "Quenched from the melt with the learned potential PET-MAD, and partly relaxed in r²SCAN with the channel's inner planes held. The barriers use this stack's line-up, HSE06 edges for the channel, and dielectric-dependent PBE0 edges for the vibrating glass. The channel is two mirrored halves, whose backs are capped with hydrogen and face each other across a gap.", "check_against_measurements": {"summary": "Barriers for holes were compared with 18 photoemission values from three groups, mostly of simple oxides on GaN. A change of insulator within one group's values was 0.63 eV off, against 1.03 eV for predicting no change, but among the metal oxides alone it was hardly better than predicting no change. Barriers for electrons failed the same check (1.6 eV off, no better than no change), and oxynitrides, the interface's own dipole and the other properties are unchecked.", "properties": {"barrier for holes": {"bar": "missed, with an error in a change of 0.63 eV, where 0.5 was allowed and predicting no change gives 1.03", "least_change_taken_as_resolved": "0.65 eV"}}, "failed": {"barrier for electrons": "an error in a change of 1.63 eV, against a bar of 0.50 and 1.60 for predicting no change"}}, "known_limit": "Against 12 measured cases on GaN and SiC, ten of this method's conduction edges were within about 0.8 eV, as often high as low. MgO's was about 3 eV too low, and that of an oxide of Al and Ti 1.5 eV too high. So a change in the barrier for electrons between insulators was no better than predicting none.", "caveats": ["By our own rule, a cell is partly crystallised if its cations' strongest Bragg peak is over half a perfect crystal's. Glassy ones have 0.15 to 0.4 of it, and some lie between.", "The hybrid's gaps of these glasses can miss those of real films by about 2 eV either way. Silica's is 9.9 eV against a measured 8.9 (Afanas'ev and Stesmans, 2000), and MgO's barriers on GaN are 2.3 eV for holes and 0.1 for electrons, against a measured 1.2 and 2.8 (Supardan and colleagues, 2019)."], "quench_ps": 14.1, "partly_crystallised": false, "strongest_bragg_peak_of_the_cations": 0.214, "barriers_ev": {"electrons": 3.593, "holes": 1.737}, "r2scan_gap_at_one_k_point_ev": 1.645, "largest_force_left_ev_angstrom": 0.045, "structure_from_learned_potential": {"lattice_angstrom": [[9.567, 5.524, 0.0], [-9.567, 5.524, 0.0], [0.0, 0.0, 46.336]], "sites_fractional": [["Ga", 0.0041, 0.502, 0.6035], ["Ga", 0.1776, 0.8371, 0.6041], ["Ga", 0.0143, 0.0019, 0.6081], ["Ga", 0.1653, 0.3273, 0.6075], ["Ga", 0.3398, 0.6755, 0.6068], ["Ga", 0.3393, 0.1727, 0.6055], ["Ga", 0.505, 0.4988, 0.6084], ["Ga", 0.6675, 0.8302, 0.6078], ["Ga", 0.5054, 0.0037, 0.6021], ["Ga", 0.6706, 0.3324, 0.6003], ["Ga", 0.8348, 0.6639, 0.6038], ["Ga", 0.8348, 0.1644, 0.6051], ["N", 0.1724, 0.6676, 0.5912], ["N", 0.3392, 0.0078, 0.5901], ["N", 0.1703, 0.1676, 0.5912], ["N", 0.3353, 0.5003, 0.5954], ["N", 0.508, 0.8356, 0.5909], ["N", 0.5048, 0.3372, 0.5909], ["N", 0.6679, 0.666, 0.5923], ["N", 0.8401, 0.9962, 0.5947], ["N", 0.6741, 0.1673, 0.5892], ["N", 0.8376, 0.5017, 0.5893], ["N", 0.0039, 0.8317, 0.5927], ["N", 0.003, 0.3326, 0.5921], ["Ga", 0.168, 0.6669, 0.5492], ["Ga", 0.3339, 0.0018, 0.5488], ["Ga", 0.1669, 0.1668, 0.5497], ["Ga", 0.3335, 0.4997, 0.5512], ["Ga", 0.5013, 0.8329, 0.5493], ["Ga", 0.4995, 0.334, 0.5491], ["Ga", 0.666, 0.6663, 0.55], ["Ga", 0.8342, 0.9986, 0.5508], ["Ga", 0.6677, 0.1662, 0.548], ["Ga", 0.8343, 0.5009, 0.5481], ["Ga", 0.0006, 0.8338, 0.5499], ["Ga", 0.0006, 0.3328, 0.5497], ["N", 0.0, 0.5, 0.5357], ["N", 0.1667, 0.8333, 0.5357], ["N", 0.0, 0.0, 0.5357], ["N", 0.1667, 0.3333, 0.5357], ["N", 0.3333, 0.6667, 0.5357], ["N", 0.3333, 0.1667, 0.5357], ["N", 0.5, 0.5, 0.5357], ["N", 0.6667, 0.8333, 0.5357], ["N", 0.5, 0.0, 0.5357], ["N", 0.6667, 0.3333, 0.5357], ["N", 0.8333, 0.6667, 0.5357], ["N", 0.8333, 0.1667, 0.5357], ["Ga", 0.0, 0.5, 0.4934], ["Ga", 0.1667, 0.8333, 0.4934], ["Ga", 0.0, 0.0, 0.4934], ["Ga", 0.1667, 0.3333, 0.4934], ["Ga", 0.3333, 0.6667, 0.4934], ["Ga", 0.3333, 0.1667, 0.4934], ["Ga", 0.5, 0.5, 0.4934], ["Ga", 0.6667, 0.8333, 0.4934], ["Ga", 0.5, 0.0, 0.4934], ["Ga", 0.6667, 0.3333, 0.4934], ["Ga", 0.8333, 0.6667, 0.4934], ["Ga", 0.8333, 0.1667, 0.4934], ["N", 0.1667, 0.6667, 0.4796], ["N", 0.3333, 1.0, 0.4796], ["N", 0.1667, 0.1667, 0.4796], ["N", 0.3333, 0.5, 0.4796], ["N", 0.5, 0.8333, 0.4796], ["N", 0.5, 0.3333, 0.4796], ["N", 0.6667, 0.6667, 0.4796], ["N", 0.8333, 1.0, 0.4796], ["N", 0.6667, 0.1667, 0.4796], ["N", 0.8333, 0.5, 0.4796], ["N", 0.0, 0.8333, 0.4796], ["N", 1.0, 0.3333, 0.4796], ["Ga", 0.1667, 0.6667, 0.4374], ["Ga", 0.3333, 1.0, 0.4374], ["Ga", 0.1667, 0.1667, 0.4374], ["Ga", 0.3333, 0.5, 0.4374], ["Ga", 0.5, 0.8333, 0.4374], ["Ga", 0.5, 0.3333, 0.4374], ["Ga", 0.6667, 0.6667, 0.4374], ["Ga", 0.8333, 1.0, 0.4374], ["Ga", 0.6667, 0.1667, 0.4374], ["Ga", 0.8333, 0.5, 0.4374], ["Ga", 0.0, 0.8333, 0.4374], ["Ga", 1.0, 0.3333, 0.4374], ["N", 0.0, 0.5, 0.4236], ["N", 0.1667, 0.8333, 0.4236], ["N", 0.0, 0.0, 0.4236], ["N", 0.1667, 0.3333, 0.4236], ["N", 0.3333, 0.6667, 0.4236], ["N", 0.3333, 0.1667, 0.4236], ["N", 0.5, 0.5, 0.4236], ["N", 0.6667, 0.8333, 0.4236], ["N", 0.5, 0.0, 0.4236], ["N", 0.6667, 0.3333, 0.4236], ["N", 0.8333, 0.6667, 0.4236], ["N", 0.8333, 0.1667, 0.4236], ["Ga", 0.0, 0.5, 0.3813], ["Ga", 0.1667, 0.8333, 0.3813], ["Ga", 0.0, 0.0, 0.3813], ["Ga", 0.1667, 0.3333, 0.3813], ["Ga", 0.3333, 0.6667, 0.3813], ["Ga", 0.3333, 0.1667, 0.3813], ["Ga", 0.5, 0.5, 0.3813], ["Ga", 0.6667, 0.8333, 0.3813], ["Ga", 0.5, 0.0, 0.3813], ["Ga", 0.6667, 0.3333, 0.3813], ["Ga", 0.8333, 0.6667, 0.3813], ["Ga", 0.8333, 0.1667, 0.3813], ["N", 0.1667, 0.6667, 0.3675], ["N", 0.3333, 1.0, 0.3675], ["N", 0.1667, 0.1667, 0.3675], ["N", 0.3333, 0.5, 0.3675], ["N", 0.5, 0.8333, 0.3675], ["N", 0.5, 0.3333, 0.3675], ["N", 0.6667, 0.6667, 0.3675], ["N", 0.8333, 1.0, 0.3675], ["N", 0.6667, 0.1667, 0.3675], ["N", 0.8333, 0.5, 0.3675], ["N", 0.0, 0.8333, 0.3675], ["N", 1.0, 0.3333, 0.3675], ["H", 0.3333, 1.0, 0.3455], ["H", 0.1667, 0.1667, 0.3455], ["H", 0.3333, 0.5, 0.3455], ["H", 0.5, 0.8333, 0.3455], ["H", 0.6667, 0.6667, 0.3455], ["H", 0.6667, 0.1667, 0.3455], ["H", 0.8333, 0.5, 0.3455], ["H", 0.0, 0.8333, 0.3455], ["H", 1.0, 0.3333, 0.3455], ["Ga", 0.0002, 0.5033, 0.0054], ["Ga", 0.1684, 0.8418, 0.0026], ["Ga", 0.0064, 0.01, 0.9987], ["Ga", 0.1717, 0.3375, 0.9998], ["Ga", 0.3344, 0.6644, 0.9985], ["Ga", 0.3332, 0.1721, 0.0027], ["Ga", 0.4983, 0.5036, 0.003], ["Ga", 0.6652, 0.8382, 0.998], ["Ga", 0.4946, 0.9986, 0.9997], ["Ga", 0.6599, 0.3386, 0.0011], ["Ga", 0.8275, 0.6729, 0.9979], ["Ga", 0.8251, 0.168, 0.9975], ["N", 0.1679, 0.6706, 0.0131], ["N", 0.3358, 0.0056, 0.0156], ["N", 0.1655, 0.1707, 0.0155], ["N", 0.3306, 0.5026, 0.0156], ["N", 0.4977, 0.8327, 0.0133], ["N", 0.4972, 0.3376, 0.0168], ["N", 0.6675, 0.6747, 0.0144], ["N", 0.8356, 0.0064, 0.0119], ["N", 0.6614, 0.17, 0.0133], ["N", 0.8338, 0.5067, 0.0125], ["N", 0.9958, 0.8358, 0.0126], ["N", 0.9975, 0.3335, 0.0116], ["Ga", 0.169, 0.6683, 0.0564], ["Ga", 0.335, 0.0015, 0.0569], ["Ga", 0.1664, 0.1668, 0.0566], ["Ga", 0.333, 0.5002, 0.0566], ["Ga", 0.5002, 0.8328, 0.0555], ["Ga", 0.4993, 0.3337, 0.0575], ["Ga", 0.6671, 0.6685, 0.056], ["Ga", 0.8337, 0.0005, 0.0548], ["Ga", 0.6656, 0.1665, 0.0555], ["Ga", 0.8319, 0.5012, 0.0562], ["Ga", 0.9984, 0.8338, 0.0555], ["Ga", 0.9996, 0.3312, 0.0558], ["N", 0.0, 0.5, 0.0699], ["N", 0.1667, 0.8333, 0.0699], ["N", 0.0, 0.0, 0.0699], ["N", 0.1667, 0.3333, 0.0699], ["N", 0.3333, 0.6667, 0.0699], ["N", 0.3333, 0.1667, 0.0699], ["N", 0.5, 0.5, 0.0699], ["N", 0.6667, 0.8333, 0.0699], ["N", 0.5, 0.0, 0.0699], ["N", 0.6667, 0.3333, 0.0699], ["N", 0.8333, 0.6667, 0.0699], ["N", 0.8333, 0.1667, 0.0699], ["Ga", 0.0, 0.5, 0.1121], ["Ga", 0.1667, 0.8333, 0.1121], ["Ga", 0.0, 0.0, 0.1121], ["Ga", 0.1667, 0.3333, 0.1121], ["Ga", 0.3333, 0.6667, 0.1121], ["Ga", 0.3333, 0.1667, 0.1121], ["Ga", 0.5, 0.5, 0.1121], ["Ga", 0.6667, 0.8333, 0.1121], ["Ga", 0.5, 0.0, 0.1121], ["Ga", 0.6667, 0.3333, 0.1121], ["Ga", 0.8333, 0.6667, 0.1121], ["Ga", 0.8333, 0.1667, 0.1121], ["N", 0.1667, 0.6667, 0.1259], ["N", 0.3333, 1.0, 0.1259], ["N", 0.1667, 0.1667, 0.1259], ["N", 0.3333, 0.5, 0.1259], ["N", 0.5, 0.8333, 0.1259], ["N", 0.5, 0.3333, 0.1259], ["N", 0.6667, 0.6667, 0.1259], ["N", 0.8333, 1.0, 0.1259], ["N", 0.6667, 0.1667, 0.1259], ["N", 0.8333, 0.5, 0.1259], ["N", 0.0, 0.8333, 0.1259], ["N", 1.0, 0.3333, 0.1259], ["Ga", 0.1667, 0.6667, 0.1682], ["Ga", 0.3333, 1.0, 0.1682], ["Ga", 0.1667, 0.1667, 0.1682], ["Ga", 0.3333, 0.5, 0.1682], ["Ga", 0.5, 0.8333, 0.1682], ["Ga", 0.5, 0.3333, 0.1682], ["Ga", 0.6667, 0.6667, 0.1682], ["Ga", 0.8333, 1.0, 0.1682], ["Ga", 0.6667, 0.1667, 0.1682], ["Ga", 0.8333, 0.5, 0.1682], ["Ga", 0.0, 0.8333, 0.1682], ["Ga", 1.0, 0.3333, 0.1682], ["N", 0.0, 0.5, 0.182], ["N", 0.1667, 0.8333, 0.182], ["N", 0.0, 0.0, 0.182], ["N", 0.1667, 0.3333, 0.182], ["N", 0.3333, 0.6667, 0.182], ["N", 0.3333, 0.1667, 0.182], ["N", 0.5, 0.5, 0.182], ["N", 0.6667, 0.8333, 0.182], ["N", 0.5, 0.0, 0.182], ["N", 0.6667, 0.3333, 0.182], ["N", 0.8333, 0.6667, 0.182], ["N", 0.8333, 0.1667, 0.182], ["Ga", 0.0, 0.5, 0.2242], ["Ga", 0.1667, 0.8333, 0.2242], ["Ga", 0.0, 0.0, 0.2242], ["Ga", 0.1667, 0.3333, 0.2242], ["Ga", 0.3333, 0.6667, 0.2242], ["Ga", 0.3333, 0.1667, 0.2242], ["Ga", 0.5, 0.5, 0.2242], ["Ga", 0.6667, 0.8333, 0.2242], ["Ga", 0.5, 0.0, 0.2242], ["Ga", 0.6667, 0.3333, 0.2242], ["Ga", 0.8333, 0.6667, 0.2242], ["Ga", 0.8333, 0.1667, 0.2242], ["N", 0.1667, 0.6667, 0.238], ["N", 0.3333, 1.0, 0.238], ["N", 0.1667, 0.1667, 0.238], ["N", 0.3333, 0.5, 0.238], ["N", 0.5, 0.8333, 0.238], ["N", 0.5, 0.3333, 0.238], ["N", 0.6667, 0.6667, 0.238], ["N", 0.8333, 1.0, 0.238], ["N", 0.6667, 0.1667, 0.238], ["N", 0.8333, 0.5, 0.238], ["N", 0.0, 0.8333, 0.238], ["N", 1.0, 0.3333, 0.238], ["H", 0.3333, 1.0, 0.26], ["H", 0.1667, 0.1667, 0.26], ["H", 0.3333, 0.5, 0.26], ["H", 0.5, 0.8333, 0.26], ["H", 0.6667, 0.6667, 0.26], ["H", 0.6667, 0.1667, 0.26], ["H", 0.8333, 0.5, 0.26], ["H", 0.0, 0.8333, 0.26], ["H", 1.0, 0.3333, 0.26], ["O", 0.2142, 0.3366, 0.9616], ["Be", 0.051, 0.3925, 0.8644], ["Be", 0.3245, 0.8775, 0.9476], ["Be", 0.8145, 0.6589, 0.9182], ["O", 0.3608, 0.9366, 0.7731], ["Be", 0.8794, 0.4437, 0.7145], ["O", 0.6482, 0.5078, 0.9143], ["O", 0.0239, 0.0272, 0.7245], ["O", 0.9436, 0.2457, 0.6909], ["O", 0.4055, 0.1313, 0.7335], ["O", 0.777, 0.8072, 0.7466], ["O", 0.1859, 0.8124, 0.8713], ["O", 0.536, 0.9279, 0.8163], ["O", 0.2666, 0.7248, 0.8271], ["Be", 0.1842, 0.3383, 0.7595], ["O", 0.0824, 0.0117, 0.6461], ["Be", 0.8556, 0.2589, 0.8224], ["Be", 0.6438, 0.3061, 0.8473], ["O", 0.7752, 0.787, 0.8555], ["O", 0.5119, 0.2223, 0.9207], ["Be", 0.6751, 0.6438, 0.6595], ["Be", 0.4541, 0.9964, 0.804], ["O", 0.7657, 0.5718, 0.7354], ["O", 0.8173, 0.1649, 0.6455], ["Be", 0.7522, 0.7643, 0.7807], ["O", 0.5022, 0.6637, 0.8379], ["Be", 0.4752, 0.5146, 0.7645], ["Be", 0.7333, 0.4365, 0.7503], ["Be", 0.6661, 0.8266, 0.6884], ["O", 0.84, 0.0695, 0.7534], ["Be", 0.0392, 0.3525, 0.7136], ["O", 0.5297, 0.5853, 0.7334], ["O", 0.4782, 0.9579, 0.9601], ["Be", 0.4161, 0.7642, 0.8173], ["O", 0.6785, 0.8689, 0.9579], ["O", 0.435, 0.6963, 0.7882], ["Be", 0.1327, 0.4116, 0.808], ["Be", 0.7477, 0.7932, 0.943], ["Be", 0.2423, 0.8563, 0.7041], ["O", 0.7785, 0.6681, 0.9583], ["Be", 0.9995, 0.758, 0.8068], ["O", 0.1564, 0.5359, 0.7864], ["O", 0.2171, 0.2051, 0.9097], ["Be", 0.1918, 0.1742, 0.6573], ["Be", 0.6309, 0.5132, 0.9518], ["O", 0.0099, 0.6222, 0.8294], ["Be", 0.6366, 0.9956, 0.9475], ["O", 0.8379, 0.7053, 0.8], ["O", 0.139, 0.3146, 0.7282], ["O", 0.5006, 0.5219, 0.964], ["O", 0.1991, 0.8791, 0.9643], ["O", 0.3789, 0.4767, 0.9181], ["O", 0.7382, 0.9805, 0.702], ["O", 0.2678, 0.4198, 0.8236], ["Be", 0.3507, 0.4897, 0.9518], ["O", 0.656, 0.1583, 0.6865], ["O", 0.3327, 0.3871, 0.771], ["Be", 0.1499, 0.7083, 0.8462], ["O", 0.1962, 0.7674, 0.7314], ["O", 0.2277, 0.1648, 0.695], ["O", 0.3448, 0.2324, 0.6434], ["Be", 0.4847, 0.7324, 0.661], ["O", 0.0201, 0.9007, 0.8236], ["Be", 0.1357, 0.6501, 0.8026], ["O", 0.0325, 0.4859, 0.7196], ["Si", 0.478, 0.0726, 0.7551], ["Be", 0.2137, 0.6262, 0.9369], ["O", 0.2522, 0.1718, 0.8134], ["Be", 0.3888, 0.179, 0.8218], ["Be", 0.3023, 0.6095, 0.7715], ["Be", 0.3861, 0.203, 0.7067], ["O", 0.9771, 0.013, 0.8834], ["O", 0.5358, 0.2975, 0.8256], ["Be", 0.8517, 0.821, 0.8263], ["Be", 0.6632, 0.3072, 0.6998], ["O", 0.6917, 0.3295, 0.6405], ["Si", 0.9504, 0.495, 0.9104], ["O", 0.1363, 0.9352, 0.9151], ["Be", 0.1348, 0.954, 0.9485], ["O", 0.599, 0.5954, 0.7862], ["Be", 0.529, 0.0229, 0.7013], ["Be", 0.1159, 0.0017, 0.7044], ["O", 0.3706, 0.7381, 0.6445], ["O", 0.2499, 0.7688, 0.9234], ["O", 0.7436, 0.3318, 0.7308], ["Be", 0.1697, 0.6158, 0.7298], ["Be", 0.1222, 0.1824, 0.716], ["Be", 0.3746, 0.8921, 0.6549], ["O", 0.7688, 0.1477, 0.9596], ["Be", 0.4347, 0.6443, 0.7202], ["Be", 0.7147, 0.03, 0.7334], ["O", 0.0797, 0.2669, 0.7853], ["Si", 0.2756, 0.3628, 0.8942], ["O", 0.7991, 0.7896, 0.9131], ["Be", 0.2584, 0.3083, 0.8015], ["O", 0.1034, 0.754, 0.785], ["Be", 0.139, 0.9165, 0.6588], ["Be", 0.5493, 0.1467, 0.8977], ["O", 0.3614, 0.0212, 0.8288], ["Be", 0.4771, 0.3466, 0.661], ["O", 0.775, 0.3372, 0.8286], ["O", 0.9734, 0.5024, 0.6424], ["Be", 0.9746, 0.2468, 0.6589], ["Be", 0.7548, 0.2135, 0.9314], ["Be", 0.5575, 0.694, 0.8044], ["Be", 0.2128, 0.8242, 0.7624], ["Be", 0.6378, 0.2989, 0.8007], ["Be", 0.6285, 0.7737, 0.8569], ["Be", 0.1463, 0.0385, 0.8288], ["O", 0.5597, 0.151, 0.7848], ["Si", 0.7008, 0.6637, 0.726], ["O", 0.641, 0.7779, 0.648], ["O", 0.1146, 0.2676, 0.6462], ["O", 0.4134, 0.4261, 0.8717], ["Be", 0.4857, 0.2515, 0.9501], ["Be", 0.8799, 0.968, 0.738], ["Be", 0.788, 0.1281, 0.686], ["O", 0.9545, 0.6479, 0.9107], ["Be", 0.2064, 0.1976, 0.9518], ["O", 0.6232, 0.3719, 0.9644], ["Be", 0.9271, 0.468, 0.8402], ["O", 0.3102, 0.6134, 0.9601], ["Be", 0.6883, 0.9717, 0.8083], ["O", 0.571, 0.0249, 0.7349], ["O", 0.2287, 0.0586, 0.8659], ["O", 0.1324, 0.8896, 0.6911], ["Be", 0.1327, 0.7861, 0.906], ["O", 0.5178, 0.3049, 0.6901], ["O", 0.7219, 0.7142, 0.6923], ["O", 0.3028, 0.6061, 0.7375], ["O", 0.338, 0.1833, 0.9628], ["O", 0.7075, 0.4289, 0.7821], ["O", 0.8002, 0.3678, 0.922], ["O", 0.6294, 0.873, 0.8792], ["O", 0.8161, 0.1252, 0.8068], ["O", 0.0705, 0.041, 0.9603], ["O", 0.3864, 0.9216, 0.6889], ["Be", 0.3931, 0.5047, 0.8427], ["O", 0.501, 0.7358, 0.6935], ["Be", 0.5122, 0.4957, 0.9004], ["O", 0.225, 0.8684, 0.6421], ["O", 0.8057, 0.6173, 0.6443], ["O", 0.7181, 0.8475, 0.8034], ["Be", 0.919, 0.1554, 0.781], ["Si", 0.3147, 0.9673, 0.8619], ["O", 0.9694, 0.4643, 0.8761], ["Be", 0.715, 0.56, 0.7928], ["O", 0.6482, 0.0772, 0.9143], ["O", 0.537, 0.5002, 0.6487], ["Be", 0.6504, 0.3572, 0.9082], ["Si", 0.8256, 0.4809, 0.6531], ["O", 0.5196, 0.0278, 0.6409], ["Si", 0.126, 0.0477, 0.8935], ["Be", 0.6554, 0.1633, 0.6522], ["Be", 0.8292, 0.8742, 0.884], ["O", 0.6392, 0.2833, 0.8784], ["O", 0.4507, 0.002, 0.881], ["O", 0.0702, 0.5018, 0.9307], ["O", 0.8052, 0.4517, 0.6867], ["O", 0.0082, 0.3716, 0.832], ["Be", 0.58, 0.9653, 0.8893], ["O", 0.1487, 0.37, 0.8819]]}, "structure_after_r2scan": {"lattice_angstrom": [[9.567, 5.524, 0.0], [-9.567, 5.524, 0.0], [0.0, 0.0, 46.336]], "sites_fractional": [["Ga", 0.0008, 0.4998, 0.6037], ["Ga", 0.1741, 0.8348, 0.6038], ["Ga", 0.0104, 0.9992, 0.6078], ["Ga", 0.1615, 0.3246, 0.6077], ["Ga", 0.3363, 0.6727, 0.6066], ["Ga", 0.3356, 0.1701, 0.6055], ["Ga", 0.5019, 0.496, 0.6084], ["Ga", 0.6641, 0.8274, 0.6079], ["Ga", 0.5019, 0.0007, 0.6021], ["Ga", 0.6675, 0.3295, 0.6004], ["Ga", 0.8318, 0.6612, 0.6039], ["Ga", 0.8314, 0.1618, 0.6049], ["N", 0.1691, 0.6652, 0.5912], ["N", 0.3361, 0.0055, 0.59], ["N", 0.1673, 0.1655, 0.5911], ["N", 0.3325, 0.4978, 0.5954], ["N", 0.5051, 0.8332, 0.5908], ["N", 0.5019, 0.3347, 0.591], ["N", 0.6653, 0.6636, 0.5923], ["N", 0.8367, 0.9938, 0.5945], ["N", 0.6707, 0.1647, 0.5891], ["N", 0.8344, 0.4992, 0.5893], ["N", 0.0007, 0.8291, 0.5926], ["N", 0.9999, 0.3307, 0.5921], ["Ga", 0.1675, 0.6666, 0.5493], ["Ga", 0.3337, 0.0017, 0.5488], ["Ga", 0.1665, 0.1665, 0.5497], ["Ga", 0.333, 0.4993, 0.5512], ["Ga", 0.5011, 0.8329, 0.5493], ["Ga", 0.4991, 0.3337, 0.5492], ["Ga", 0.6657, 0.6661, 0.5501], ["Ga", 0.8337, 0.9981, 0.5508], ["Ga", 0.6675, 0.166, 0.548], ["Ga", 0.834, 0.5007, 0.5482], ["Ga", 0.0001, 0.8334, 0.5499], ["Ga", 0.0004, 0.3328, 0.5498], ["N", 0.0, 0.5, 0.5357], ["N", 0.1667, 0.8333, 0.5357], ["N", 0.0, 0.0, 0.5357], ["N", 0.1667, 0.3333, 0.5357], ["N", 0.3333, 0.6667, 0.5357], ["N", 0.3333, 0.1667, 0.5357], ["N", 0.5, 0.5, 0.5357], ["N", 0.6667, 0.8333, 0.5357], ["N", 0.5, 0.0, 0.5357], ["N", 0.6667, 0.3333, 0.5357], ["N", 0.8333, 0.6667, 0.5357], ["N", 0.8333, 0.1667, 0.5357], ["Ga", 0.0, 0.5, 0.4934], ["Ga", 0.1667, 0.8333, 0.4934], ["Ga", 0.0, 0.0, 0.4934], ["Ga", 0.1667, 0.3333, 0.4934], ["Ga", 0.3333, 0.6667, 0.4934], ["Ga", 0.3333, 0.1667, 0.4934], ["Ga", 0.5, 0.5, 0.4934], ["Ga", 0.6667, 0.8333, 0.4934], ["Ga", 0.5, 0.0, 0.4934], ["Ga", 0.6667, 0.3333, 0.4934], ["Ga", 0.8333, 0.6667, 0.4934], ["Ga", 0.8333, 0.1667, 0.4934], ["N", 0.1667, 0.6667, 0.4796], ["N", 0.3333, 1.0, 0.4796], ["N", 0.1667, 0.1667, 0.4796], ["N", 0.3333, 0.5, 0.4796], ["N", 0.5, 0.8333, 0.4796], ["N", 0.5, 0.3333, 0.4796], ["N", 0.6667, 0.6667, 0.4796], ["N", 0.8333, 1.0, 0.4796], ["N", 0.6667, 0.1667, 0.4796], ["N", 0.8333, 0.5, 0.4796], ["N", 0.0, 0.8333, 0.4796], ["N", 1.0, 0.3333, 0.4796], ["Ga", 0.1667, 0.6667, 0.4374], ["Ga", 0.3333, 1.0, 0.4374], ["Ga", 0.1667, 0.1667, 0.4374], ["Ga", 0.3333, 0.5, 0.4374], ["Ga", 0.5, 0.8333, 0.4374], ["Ga", 0.5, 0.3333, 0.4374], ["Ga", 0.6667, 0.6667, 0.4374], ["Ga", 0.8333, 1.0, 0.4374], ["Ga", 0.6667, 0.1667, 0.4374], ["Ga", 0.8333, 0.5, 0.4374], ["Ga", 0.0, 0.8333, 0.4374], ["Ga", 1.0, 0.3333, 0.4374], ["N", 0.0, 0.5, 0.4236], ["N", 0.1667, 0.8333, 0.4236], ["N", 0.0, 0.0, 0.4236], ["N", 0.1667, 0.3333, 0.4236], ["N", 0.3333, 0.6667, 0.4236], ["N", 0.3333, 0.1667, 0.4236], ["N", 0.5, 0.5, 0.4236], ["N", 0.6667, 0.8333, 0.4236], ["N", 0.5, 0.0, 0.4236], ["N", 0.6667, 0.3333, 0.4236], ["N", 0.8333, 0.6667, 0.4236], ["N", 0.8333, 0.1667, 0.4236], ["Ga", 0.0, 0.5, 0.3813], ["Ga", 0.1667, 0.8333, 0.3813], ["Ga", 0.0, 0.0, 0.3813], ["Ga", 0.1667, 0.3333, 0.3813], ["Ga", 0.3333, 0.6667, 0.3813], ["Ga", 0.3333, 0.1667, 0.3813], ["Ga", 0.5, 0.5, 0.3813], ["Ga", 0.6667, 0.8333, 0.3813], ["Ga", 0.5, 0.0, 0.3813], ["Ga", 0.6667, 0.3333, 0.3813], ["Ga", 0.8333, 0.6667, 0.3813], ["Ga", 0.8333, 0.1667, 0.3813], ["N", 0.1667, 0.6667, 0.3675], ["N", 0.3333, 1.0, 0.3675], ["N", 0.1667, 0.1667, 0.3675], ["N", 0.3333, 0.5, 0.3675], ["N", 0.5, 0.8333, 0.3675], ["N", 0.5, 0.3333, 0.3675], ["N", 0.6667, 0.6667, 0.3675], ["N", 0.8333, 1.0, 0.3675], ["N", 0.6667, 0.1667, 0.3675], ["N", 0.8333, 0.5, 0.3675], ["N", 0.0, 0.8333, 0.3675], ["N", 1.0, 0.3333, 0.3675], ["H", 0.3333, 1.0, 0.3455], ["H", 0.1667, 0.1667, 0.3455], ["H", 0.3333, 0.5, 0.3455], ["H", 0.5, 0.8333, 0.3455], ["H", 0.6667, 0.6667, 0.3455], ["H", 0.6667, 0.1667, 0.3455], ["H", 0.8333, 0.5, 0.3455], ["H", 0.0, 0.8333, 0.3455], ["H", 1.0, 0.3333, 0.3455], ["Ga", 0.0002, 0.5012, 0.0047], ["Ga", 0.168, 0.8391, 0.0028], ["Ga", 0.0056, 0.0071, 0.9989], ["Ga", 0.1707, 0.3344, 0.9999], ["Ga", 0.3341, 0.6621, 0.9984], ["Ga", 0.3328, 0.17, 0.0026], ["Ga", 0.4975, 0.5012, 0.0028], ["Ga", 0.6651, 0.8352, 0.9978], ["Ga", 0.4938, 0.9954, 0.9993], ["Ga", 0.659, 0.3358, 0.001], ["Ga", 0.8265, 0.6694, 0.9978], ["Ga", 0.8234, 0.1646, 0.9973], ["N", 0.1679, 0.6682, 0.0133], ["N", 0.3357, 0.0037, 0.0155], ["N", 0.1653, 0.1682, 0.0156], ["N", 0.33, 0.5004, 0.0156], ["N", 0.4982, 0.8306, 0.0133], ["N", 0.4967, 0.3359, 0.0168], ["N", 0.667, 0.6722, 0.0143], ["N", 0.8348, 0.0037, 0.012], ["N", 0.6604, 0.1674, 0.0133], ["N", 0.8333, 0.5042, 0.0124], ["N", 0.995, 0.8329, 0.0128], ["N", 0.9964, 0.331, 0.0116], ["Ga", 0.1689, 0.6678, 0.0563], ["Ga", 0.3353, 0.0016, 0.0567], ["Ga", 0.1664, 0.1667, 0.0566], ["Ga", 0.333, 0.5001, 0.0565], ["Ga", 0.5002, 0.8326, 0.0553], ["Ga", 0.4991, 0.3335, 0.0573], ["Ga", 0.6669, 0.6683, 0.0559], ["Ga", 0.8335, 0.0001, 0.0547], ["Ga", 0.6652, 0.1661, 0.0554], ["Ga", 0.832, 0.5011, 0.056], ["Ga", 0.9982, 0.8334, 0.0554], ["Ga", 0.9994, 0.3309, 0.0556], ["N", 0.0, 0.5, 0.0699], ["N", 0.1667, 0.8333, 0.0699], ["N", 0.0, 0.0, 0.0699], ["N", 0.1667, 0.3333, 0.0699], ["N", 0.3333, 0.6667, 0.0699], ["N", 0.3333, 0.1667, 0.0699], ["N", 0.5, 0.5, 0.0699], ["N", 0.6667, 0.8333, 0.0699], ["N", 0.5, 0.0, 0.0699], ["N", 0.6667, 0.3333, 0.0699], ["N", 0.8333, 0.6667, 0.0699], ["N", 0.8333, 0.1667, 0.0699], ["Ga", 0.0, 0.5, 0.1121], ["Ga", 0.1667, 0.8333, 0.1121], ["Ga", 0.0, 0.0, 0.1121], ["Ga", 0.1667, 0.3333, 0.1121], ["Ga", 0.3333, 0.6667, 0.1121], ["Ga", 0.3333, 0.1667, 0.1121], ["Ga", 0.5, 0.5, 0.1121], ["Ga", 0.6667, 0.8333, 0.1121], ["Ga", 0.5, 0.0, 0.1121], ["Ga", 0.6667, 0.3333, 0.1121], ["Ga", 0.8333, 0.6667, 0.1121], ["Ga", 0.8333, 0.1667, 0.1121], ["N", 0.1667, 0.6667, 0.1259], ["N", 0.3333, 1.0, 0.1259], ["N", 0.1667, 0.1667, 0.1259], ["N", 0.3333, 0.5, 0.1259], ["N", 0.5, 0.8333, 0.1259], ["N", 0.5, 0.3333, 0.1259], ["N", 0.6667, 0.6667, 0.1259], ["N", 0.8333, 1.0, 0.1259], ["N", 0.6667, 0.1667, 0.1259], ["N", 0.8333, 0.5, 0.1259], ["N", 0.0, 0.8333, 0.1259], ["N", 1.0, 0.3333, 0.1259], ["Ga", 0.1667, 0.6667, 0.1682], ["Ga", 0.3333, 1.0, 0.1682], ["Ga", 0.1667, 0.1667, 0.1682], ["Ga", 0.3333, 0.5, 0.1682], ["Ga", 0.5, 0.8333, 0.1682], ["Ga", 0.5, 0.3333, 0.1682], ["Ga", 0.6667, 0.6667, 0.1682], ["Ga", 0.8333, 1.0, 0.1682], ["Ga", 0.6667, 0.1667, 0.1682], ["Ga", 0.8333, 0.5, 0.1682], ["Ga", 0.0, 0.8333, 0.1682], ["Ga", 1.0, 0.3333, 0.1682], ["N", 0.0, 0.5, 0.182], ["N", 0.1667, 0.8333, 0.182], ["N", 0.0, 0.0, 0.182], ["N", 0.1667, 0.3333, 0.182], ["N", 0.3333, 0.6667, 0.182], ["N", 0.3333, 0.1667, 0.182], ["N", 0.5, 0.5, 0.182], ["N", 0.6667, 0.8333, 0.182], ["N", 0.5, 0.0, 0.182], ["N", 0.6667, 0.3333, 0.182], ["N", 0.8333, 0.6667, 0.182], ["N", 0.8333, 0.1667, 0.182], ["Ga", 0.0, 0.5, 0.2242], ["Ga", 0.1667, 0.8333, 0.2242], ["Ga", 0.0, 0.0, 0.2242], ["Ga", 0.1667, 0.3333, 0.2242], ["Ga", 0.3333, 0.6667, 0.2242], ["Ga", 0.3333, 0.1667, 0.2242], ["Ga", 0.5, 0.5, 0.2242], ["Ga", 0.6667, 0.8333, 0.2242], ["Ga", 0.5, 0.0, 0.2242], ["Ga", 0.6667, 0.3333, 0.2242], ["Ga", 0.8333, 0.6667, 0.2242], ["Ga", 0.8333, 0.1667, 0.2242], ["N", 0.1667, 0.6667, 0.238], ["N", 0.3333, 1.0, 0.238], ["N", 0.1667, 0.1667, 0.238], ["N", 0.3333, 0.5, 0.238], ["N", 0.5, 0.8333, 0.238], ["N", 0.5, 0.3333, 0.238], ["N", 0.6667, 0.6667, 0.238], ["N", 0.8333, 1.0, 0.238], ["N", 0.6667, 0.1667, 0.238], ["N", 0.8333, 0.5, 0.238], ["N", 0.0, 0.8333, 0.238], ["N", 1.0, 0.3333, 0.238], ["H", 0.3333, 1.0, 0.26], ["H", 0.1667, 0.1667, 0.26], ["H", 0.3333, 0.5, 0.26], ["H", 0.5, 0.8333, 0.26], ["H", 0.6667, 0.6667, 0.26], ["H", 0.6667, 0.1667, 0.26], ["H", 0.8333, 0.5, 0.26], ["H", 0.0, 0.8333, 0.26], ["H", 1.0, 0.3333, 0.26], ["O", 0.2125, 0.3314, 0.9619], ["Be", 0.0437, 0.3799, 0.8651], ["Be", 0.3221, 0.87, 0.9473], ["Be", 0.8137, 0.6506, 0.919], ["O", 0.3432, 0.9234, 0.7728], ["Be", 0.8682, 0.4363, 0.7146], ["O", 0.642, 0.4964, 0.9146], ["O", 0.0093, 0.0168, 0.724], ["O", 0.9333, 0.2352, 0.6909], ["O", 0.3911, 0.1205, 0.7335], ["O", 0.7648, 0.7932, 0.7466], ["O", 0.1796, 0.8073, 0.8708], ["O", 0.5242, 0.9158, 0.8143], ["O", 0.2535, 0.7151, 0.8255], ["Be", 0.1675, 0.3226, 0.7597], ["O", 0.074, 0.0069, 0.646], ["Be", 0.8452, 0.2442, 0.8233], ["Be", 0.6363, 0.2966, 0.8477], ["O", 0.7749, 0.7808, 0.8556], ["O", 0.5138, 0.207, 0.9219], ["Be", 0.6671, 0.6376, 0.6594], ["Be", 0.443, 0.9882, 0.8038], ["O", 0.7491, 0.5556, 0.7348], ["O", 0.8099, 0.16, 0.645], ["Be", 0.7346, 0.7443, 0.7804], ["O", 0.5076, 0.627, 0.8387], ["Be", 0.4628, 0.5003, 0.7628], ["Be", 0.7171, 0.4204, 0.7499], ["Be", 0.6558, 0.8181, 0.6887], ["O", 0.8242, 0.0539, 0.7541], ["Be", 0.0265, 0.3429, 0.7137], ["O", 0.5167, 0.5738, 0.7321], ["O", 0.4754, 0.9488, 0.96], ["Be", 0.3988, 0.7613, 0.8135], ["O", 0.6777, 0.8612, 0.9576], ["O", 0.4215, 0.6774, 0.7893], ["Be", 0.1224, 0.3928, 0.8091], ["Be", 0.7479, 0.7872, 0.9424], ["Be", 0.2305, 0.848, 0.7034], ["O", 0.7764, 0.6612, 0.9581], ["Be", 0.9801, 0.7312, 0.8056], ["O", 0.1444, 0.5152, 0.787], ["O", 0.2093, 0.1963, 0.9124], ["Be", 0.1832, 0.1689, 0.6571], ["Be", 0.6275, 0.5062, 0.9517], ["O", 0.9983, 0.6101, 0.8295], ["Be", 0.6345, 0.9852, 0.9471], ["O", 0.8194, 0.6822, 0.8], ["O", 0.124, 0.3032, 0.7285], ["O", 0.4985, 0.5169, 0.9638], ["O", 0.1971, 0.8711, 0.9645], ["O", 0.3727, 0.4706, 0.9183], ["O", 0.7257, 0.9708, 0.7024], ["O", 0.2588, 0.3984, 0.824], ["Be", 0.3481, 0.4848, 0.952], ["O", 0.6473, 0.15, 0.6864], ["O", 0.3193, 0.3769, 0.7701], ["Be", 0.141, 0.7032, 0.8454], ["O", 0.1844, 0.7571, 0.7303], ["O", 0.2158, 0.1571, 0.6949], ["O", 0.3368, 0.2273, 0.6434], ["Be", 0.4767, 0.7285, 0.6608], ["O", 0.005, 0.8845, 0.8196], ["Be", 0.1224, 0.6314, 0.8022], ["O", 0.0208, 0.4767, 0.7196], ["Si", 0.4612, 0.059, 0.7549], ["Be", 0.2118, 0.6199, 0.9369], ["O", 0.2484, 0.1571, 0.8094], ["Be", 0.3772, 0.164, 0.8238], ["Be", 0.2896, 0.5894, 0.7719], ["Be", 0.3743, 0.1943, 0.7068], ["O", 0.9894, 0.0022, 0.8812], ["O", 0.5247, 0.2842, 0.8263], ["Be", 0.8341, 0.8065, 0.8247], ["Be", 0.653, 0.2986, 0.6994], ["O", 0.6865, 0.3247, 0.6404], ["Si", 0.9471, 0.4853, 0.9108], ["O", 0.133, 0.9249, 0.916], ["Be", 0.1297, 0.9443, 0.949], ["O", 0.5848, 0.5799, 0.7846], ["Be", 0.518, 0.0153, 0.7011], ["Be", 0.1033, 0.9931, 0.7041], ["O", 0.3629, 0.7341, 0.6442], ["O", 0.2476, 0.7614, 0.9231], ["O", 0.7327, 0.3199, 0.7302], ["Be", 0.1595, 0.6065, 0.7293], ["Be", 0.1075, 0.1723, 0.7157], ["Be", 0.3665, 0.8883, 0.6547], ["O", 0.7651, 0.1388, 0.9597], ["Be", 0.4229, 0.6356, 0.7199], ["Be", 0.6989, 0.016, 0.7341], ["O", 0.0663, 0.2466, 0.7857], ["Si", 0.2668, 0.351, 0.8956], ["O", 0.8041, 0.7839, 0.9128], ["Be", 0.2538, 0.297, 0.8004], ["O", 0.0855, 0.7302, 0.7836], ["Be", 0.1292, 0.9106, 0.6585], ["Be", 0.5484, 0.1346, 0.8975], ["O", 0.3521, 0.0086, 0.8291], ["Be", 0.4683, 0.34, 0.6611], ["O", 0.7664, 0.3253, 0.8289], ["O", 0.9674, 0.4986, 0.6425], ["Be", 0.965, 0.2381, 0.6588], ["Be", 0.7508, 0.2006, 0.9309], ["Be", 0.5409, 0.6688, 0.8058], ["Be", 0.197, 0.8082, 0.7617], ["Be", 0.6227, 0.2833, 0.8008], ["Be", 0.6192, 0.7479, 0.8585], ["Be", 0.1247, 0.0207, 0.8158], ["O", 0.5438, 0.1371, 0.7846], ["Si", 0.6886, 0.6515, 0.7256], ["O", 0.6323, 0.7719, 0.6479], ["O", 0.1065, 0.2623, 0.6461], ["O", 0.4015, 0.401, 0.873], ["Be", 0.4848, 0.2436, 0.9503], ["Be", 0.8663, 0.9547, 0.7383], ["Be", 0.7776, 0.1186, 0.6869], ["O", 0.9499, 0.6373, 0.9111], ["Be", 0.2039, 0.1918, 0.9515], ["O", 0.6217, 0.3669, 0.9644], ["Be", 0.9188, 0.4557, 0.8408], ["O", 0.3082, 0.6086, 0.9603], ["Be", 0.677, 0.9549, 0.8085], ["O", 0.5562, 0.0136, 0.7348], ["O", 0.259, 0.0713, 0.871], ["O", 0.1201, 0.8814, 0.6908], ["Be", 0.1302, 0.7786, 0.9061], ["O", 0.507, 0.2956, 0.6901], ["O", 0.7126, 0.7062, 0.6922], ["O", 0.292, 0.5972, 0.7378], ["O", 0.3374, 0.1798, 0.9629], ["O", 0.69, 0.4103, 0.7815], ["O", 0.7972, 0.3564, 0.9221], ["O", 0.5899, 0.8337, 0.8789], ["O", 0.8046, 0.1092, 0.8079], ["O", 0.0684, 0.0338, 0.9607], ["O", 0.3756, 0.9163, 0.6885], ["Be", 0.3871, 0.4777, 0.8434], ["O", 0.4905, 0.728, 0.6933], ["Be", 0.5039, 0.4802, 0.9009], ["O", 0.2176, 0.8651, 0.6419], ["O", 0.7996, 0.6126, 0.6442], ["O", 0.7084, 0.8309, 0.804], ["Be", 0.9049, 0.1388, 0.7818], ["Si", 0.3143, 0.9619, 0.8628], ["O", 0.9664, 0.4561, 0.8765], ["Be", 0.6959, 0.5398, 0.7925], ["O", 0.6481, 0.0617, 0.9137], ["O", 0.5307, 0.4938, 0.6488], ["Be", 0.6469, 0.3455, 0.9087], ["Si", 0.8194, 0.4761, 0.6532], ["O", 0.5129, 0.0234, 0.6408], ["Si", 0.1359, 0.0433, 0.8942], ["Be", 0.65, 0.1574, 0.652], ["Be", 0.8491, 0.8617, 0.8831], ["O", 0.634, 0.2735, 0.8787], ["O", 0.4507, 0.9902, 0.8809], ["O", 0.0666, 0.4951, 0.9317], ["O", 0.7959, 0.4449, 0.6867], ["O", 0.9989, 0.3564, 0.8328], ["Be", 0.5654, 0.942, 0.8897], ["O", 0.1384, 0.3537, 0.8827]]}, "definitions": "The barrier for holes is the channel's valence edge less the insulator's, and that for electrons is the insulator's conduction edge less the channel's. By our own rule, the glass's valence edge passes over one filled level for every 20 anions, which in oxides usually puts it 0.2 to 0.7 eV under the highest, and with nitrogen can put it further. Its conduction edge passes over up to as many empty levels that are spread over fewer than ten atoms.", "run_times": ["r²SCAN and HSE06 on the channel's crystal (4 atoms): 11 s on 16 vCPUs (Intel Xeon).", "melt, quench and vibrations of the glass with PET-MAD, 6 runs (145 atoms): 2,583 to 5,007 s each on 4 vCPUs (AMD EPYC).", "r²SCAN relaxation of the glass in the DFT code, 6 runs (145 atoms): 66 to 202 s each on 16 vCPUs (AMD EPYC).", "levels of the glass in the DFT code, once with HSE06 and twice with dielectric-dependent PBE0, 6 runs (145 atoms): 202 to 421 s each on 16 vCPUs (AMD EPYC, Intel Xeon).", "melt and quench of the insulator on the channel with PET-MAD, 10 runs (330 atoms): 1,390 to 1,966 s each on 16 vCPUs (AMD EPYC).", "r²SCAN relaxation of the stack in the DFT code, 10 runs (420 atoms): 330 to 718 s each on 16 vCPUs (AMD EPYC, Intel Xeon)."]}